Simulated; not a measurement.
{"formula": "TiV2Al", "space_group": "F-43m", "property": "Bader charges", "method": {"name": "r²SCAN, with Bader's analysis of the density", "program": "our DFT code", "known_error": "In our tests on over 100 crystals, our DFT code's and VASP's mean charges of an element differed by 0.01 e in the median, and by about 0.3 e at most, in perchlorates, where our DFT code's match a calculation with all the electrons."}, "notes": ["Sites are numbered by element in the order of the structure's list, and are given only where an element's atoms differ by 0.05 e or more.", "A Bader charge is not an oxidation state: in a salt it's usually smaller, and in an alloy it also counts how the atoms share the space.", "Our own script averages the atoms' charges, and gives any maximum of the density on a bond between two like atoms of a non-metal or metalloid to those atoms.", "Electrons between the atoms, as in an electride, count as an atom's unless the density has a maximum there.", "The remaining notes are on the crystal's structure and ground state.", "r²SCAN can give a metal moments that are too large, or that the real one lacks, and can choose the wrong order.", "r²SCAN's large moments on V made several metals' volumes over 5% too large in our tests."], "values": {"mean_charges_e": {"Ti": 0.87, "V": -0.06, "Al": -0.76}, "charges_of_unlike_sites_e": {"V1": 0.04, "V2": -0.15}, "mean_basin_volumes_Å3": {"Ti": 12.2, "V": 15.3, "Al": 17.9}}, "structure": {"cell": {"a": 6.24}, "sites": [["Ti", "4a", 0, 0, 0], ["V", "4b", 0.5, 0.5, 0.5], ["V", "4c", 0.25, 0.25, 0.25], ["Al", "4d", 0.75, 0.75, 0.75]], "relaxed_in": "r²SCAN", "starting_structure": "a calculated one from the Open Quantum Materials Database"}, "ground_state": {"method": "r²SCAN", "program": "our DFT code", "energy_above_hull_meV_per_atom": 35, "magnetic_order": "ferrimagnetic"}, "run_times": {"this_property": ["Our DFT code, r²SCAN single point with Bader charges (4 atoms, 15×15×15 k-mesh, spin-polarised): 45 s on 4 vCPUs (AMD EPYC)."]}}